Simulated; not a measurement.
{"formula": "CaSnV2O8", "space_group": "C2/m", "property": "Bader charges", "method": {"name": "r²SCAN, with Bader's analysis of the density", "program": "our DFT code", "known_error": "In our tests on over 100 crystals, our DFT code's and VASP's mean charges of an element differed by 0.01 e in the median, and by about 0.3 e at most, in perchlorates, where our DFT code's match a calculation with all the electrons."}, "notes": ["Sites are numbered by element in the order of the structure's list, and are given only where an element's atoms differ by 0.05 e or more.", "A Bader charge is not an oxidation state: in a salt it's usually smaller, and in an alloy it also counts how the atoms share the space.", "Our own script averages the atoms' charges, and gives any maximum of the density on a bond between two like atoms of a non-metal or metalloid to those atoms.", "The values leave out spin–orbit coupling.", "The remaining notes are on the crystal's structure and ground state.", "In our tests on thirteen oxides of pentavalent V, the gap in r²SCAN was from 13% narrower than the measured one to 30% wider, and more often wider."], "values": {"mean_charges_e": {"Ca": 1.67, "Sn": 2.65, "V": 2.28, "O": -1.11}, "charges_of_unlike_sites_e": {"O1": -1.06, "O2": -0.98, "O3": -1.2}, "mean_basin_volumes_Å3": {"Ca": 12.4, "Sn": 9.8, "V": 7.7, "O": 16.4}}, "structure": {"cell": {"a": 8.543, "b": 5.712, "c": 6.95, "beta": 90}, "sites": [["Ca", "2a", 0, 0, 0], ["Sn", "2c", 0, 0, 0.5], ["V", "4i", 0.3629, 0, 0.7299], ["O", "4i", 0.2358, 0, 0.5437], ["O", "4i", 0.2708, 0, 0.936], ["O", "8j", 0.0236, 0.2418, 0.2816]], "relaxed_in": "r²SCAN", "starting_structure": "a calculated one from the Open Quantum Materials Database"}, "ground_state": {"method": "r²SCAN", "program": "our DFT code", "energy_above_hull_meV_per_atom": 2, "magnetic_order": "none"}, "run_times": {"this_property": ["Our DFT code, r²SCAN single point with Bader charges (12 atoms, 240 k-points): 28 s on 4 vCPUs (AMD EPYC)."]}}